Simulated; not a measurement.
{"formula": "Ho(SeO3)Cl", "space_group": "Pnma", "property": "electric field gradients and quadrupole couplings", "method": {"name": "r²SCAN", "program": "our DFT code", "known_error": "In our tests on 74 crystals, 83 quadrupole couplings of various elements lay typically 10% from the measured ones, and within 25% four times in five, though small ones can be far off."}, "notes": ["The gradients are for atoms at rest. Vzz is the tensor's principal value of largest size. A coupling is the size of eQVzz/h, for the isotope's tabulated quadrupole moment Q (Stone, IAEA, INDC(NDS)-0833, 2021). A site's number counts its element's sites in the structure's order.", "Any hyperfine field from the 4f moments of Ho is left out.", "The remaining notes are on the crystal's structure and ground state.", "Ho is calculated as trivalent, with its 4f electrons held in the core, so their moment and levels are left out. Its PAW file is pslibrary's, regenerated with an added f projector that was set by agreement with VASP.", "The gap in r²SCAN is usually too narrow, but the 4f levels that are left out, above all Pr's and Tb's, can really lie inside a wide gap, and make the real one narrower still."], "values": {"sites": {"Ho": {"Vzz_1e21_V_per_m2": null}, "Se": {"Vzz_1e21_V_per_m2": -36.1, "asymmetry": 0.17}, "Cl": {"Vzz_1e21_V_per_m2": 5.46, "asymmetry": 0.32, "Vzz_axis": "at 18° to its shortest bond (to Ho)", "isotope": "35Cl", "quadrupole_coupling_size_MHz": 10.8, "highest_NQR_line_MHz": 5.49}, "O1": {"Vzz_1e21_V_per_m2": 13.2, "asymmetry": 0.16, "isotope": "17O", "quadrupole_coupling_size_MHz": 8.14, "highest_NQR_line_MHz": 2.43}, "O2": {"Vzz_1e21_V_per_m2": 13.3, "asymmetry": 0.1, "isotope": "17O", "quadrupole_coupling_size_MHz": 8.22, "highest_NQR_line_MHz": 2.46}}}, "structure": {"cell": {"a": 7.267, "b": 6.902, "c": 8.751}, "sites": [["Ho", "4c", 0.1023, 0.25, 0.0386], ["Se", "4c", 0.211, 0.25, 0.6327], ["Cl", "4c", 0.4344, 0.25, 0.1851], ["O", "4c", 0.2502, 0.25, 0.821], ["O", "8d", 0.1402, 0.5725, 0.0692]], "relaxed_in": "r²SCAN", "starting_structure": "a measured one from the Crystallography Open Database"}, "ground_state": {"method": "r²SCAN", "program": "our DFT code", "energy_above_hull_meV_per_atom": 0, "magnetic_order_without_4f_moments": "none"}, "notes_on_the_results": {"notes": ["In 10²¹ V/m², Vzz comes out as −12.9 (asymmetry 0.38) at Ho. That isn't given as a value, since the 4f electrons are frozen as a round shell, which leaves out their own gradient.", "By Löwdin's projections, Cl's p orbital along the axis of Vzz holds 1.77 electrons, and the two across it 1.89 each on average. These counts move charge from anions to cations, so they compare only between sites with like neighbours, and to about 0.03 electron. In our tests an imbalance of under 0.2 electron followed the gradient poorly."]}, "run_times": {"this_property": ["Our DFT code, r²SCAN single point with electric field gradients (24 atoms, 96 k-points): 10 s on 16 vCPUs (AMD EPYC).", "Our DFT code, r²SCAN single point (24 atoms, 96 k-points): 17 s on 16 vCPUs (AMD EPYC).", "Together these used 7.2 vCPU-minutes."]}}